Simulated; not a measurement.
{"formula": "GdNiSi2", "space_group": "Cmcm", "property": "magnetic moments under pressure", "method": {"name": "r²SCAN, from cells of slightly less and more volume with the shape and atoms relaxed, at 0 K", "program": "dft", "known_error": "In our tests of r²SCAN on three strongly magnetic metals, the net moment's fall with pressure was within 12% of the measured one in two of them, but three times too small in YFe₂, and in 29 crystals whose d ln m/d ln V was 1 or more, another meta-GGA found no magnetic order in half, and typically differed by a factor of two in the rest."}, "notes": ["The remaining notes are on the crystal's structure and ground state.", "r²SCAN can choose the wrong magnetic order in a metal."], "values": {"log_moment_slope_with_log_volume": 0.01, "hydrostatic_bulk_modulus_GPa": 127}, "structure": {"cell": {"a": 4.036, "b": 16.328, "c": 3.978}, "sites": [["Gd", "4c", 0, 0.1064, 0.25], ["Ni", "4c", 0, 0.3208, 0.25], ["Si", "4c", 0, 0.4594, 0.25], ["Si", "4c", 0, 0.7502, 0.25]], "relaxed_in": "r²SCAN", "starting_structure": "a calculated one from the Materials Project"}, "ground_state": {"method": "r²SCAN", "program": "dft", "energy_above_hull_meV_per_atom": 0, "magnetic_order": "antiferromagnetic"}, "notes_on_the_results": {"notes": ["With 2% less and more volume (steps of 0.02 in ln V), and the shape and atoms relaxed, in the same magnetic order, the pressure changes by +2.65 and −2.43 GPa, which is a bulk modulus of 127 GPa. Each 1% of volume changes a by 0.42%, b by 0.28% and c by 0.30%.", "The integral of the spin density's size, which is 1.84 μB per atom, changes by −0.03% when squeezed and by +0.03% when stretched, so d ln m/d ln V is 0.01."]}, "run_times": {"this_property": ["r²SCAN relaxation in a fixed cell, 6 runs (8 atoms, 672 k-points, spin-polarised): from 35 s (2 steps) to 47 s (3 steps) on 16 vCPUs (AMD EPYC), summing to 4.1 min."]}}